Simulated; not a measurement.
{"formula": "CeCu2Si2", "space_group": "I4/mmm", "property": "a calculation that gave no result", "of": "the elastic constants, and the bulk, shear and Young's moduli, in a hybrid", "method": {"name": "small strains in a hybrid, starting from the crystal as relaxed in PBE0", "program": "dft", "in_general": "The crystal is strained slightly along each independent direction, in the hybrid that relaxed it and its own magnetic order. Each cell's atoms are relaxed on a coarse k-mesh, and r²SCAN's change of stress on a fine one corrects for that, except in a magnetic or correlated insulator, or where a strain nearly closes r²SCAN's gap. The moduli are Hill's means at 0 K. The DFT code relaxes the crystal and each strained cell's atoms, and gives the stresses. Our own scripts combine them and fit the constants."}, "notes": ["Its times may leave out other runs that it had begun."], "structure": {"cell": {"a": 4.101, "c": 9.937}, "sites": [["Ce", "2a", 0, 0, 0], ["Cu", "4d", 0, 0.5, 0.25], ["Si", "4e", 0, 0, 0.3791]], "relaxed_in": "PBE0", "starting_structure": "a measured one from the Crystallography Open Database"}, "notes_on_the_results": {"notes": ["The electrons did not reach self-consistency."]}, "run_times": {"this_calculation": ["r²SCAN relaxation in a fixed cell for the elastic constants, 8 runs (5 atoms, 17×17×17 k-mesh, spin-polarised): from 60 s (3 steps) to 9.2 min (4 steps) on 16 vCPUs, summing to 38 min.", "r²SCAN relaxation in a fixed cell for the elastic constants, with its SCF unconverged (5 atoms, 17×17×17 k-mesh, spin-polarised): 7.6 min on 16 vCPUs (Intel Xeon).", "PBE0 relaxation in a fixed cell for the elastic constants (5 atoms, 147 k-points, spin-polarised, 4 steps): 84 s on 16 vCPUs (AMD EPYC).", "PBE0 relaxation in a fixed cell for the elastic constants, with its SCF unconverged, 2 runs (5 atoms, 147 k-points, spin-polarised): 36 to 71 s each on 16 vCPUs (AMD EPYC).", "Together these used 13 vCPU-hours."]}}